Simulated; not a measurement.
{"formula": "IrSiS", "space_group": "P2_1", "property": "piezoelectric response", "method": {"name": "r²SCAN, from the Berry phases and stresses of strained cells, the Born charges and the vibrations at Γ, at 0 K", "program": "dft", "known_error": "In our tests of r²SCAN on three crystals like wurtzite, d₃₃ was 2 to 20% from the measured one, and a soft crystal's coefficients, or those whose electrons' and atoms' parts largely cancel, can be much further off."}, "notes": ["The coefficients are the independent ones of one domain, in Voigt's notation, with x along a and y in the plane of a and b. e is for a held strain, and d for a free crystal. Both change sign in the inverted crystal.", "The values leave out spin–orbit coupling."], "caution": "Some of these results are doubtful; see the notes after them.", "values": {"largest_longitudinal_e_C_per_m2": 0.22, "largest_longitudinal_d_pC_per_N": 0.7, "largest_shear_d_pC_per_N": 1.5, "size_of_hydrostatic_d_pC_per_N": 0.5, "largest_longitudinal_g_mV_m_per_N": 4.3, "largest_thickness_coupling_k2_percent": 0.1, "largest_shear_thickness_coupling_k2_percent": 0.1, "largest_clamped_film_e31f_C_per_m2": 0.11, "largest_harvesting_figure_GPa": 0.07, "e_C_per_m2": {"e14": -0.02, "e16": -0.12, "e21": -0.05, "e22": -0.2, "e23": -0.04, "e25": 0.1, "e34": -0.13, "e36": 0.03}, "d_pC_per_N": {"d14": -0.5, "d16": -1.2, "d21": -0.1, "d22": -0.5, "d23": 0.1, "d25": 1.0, "d34": -1.3, "d36": 0.0}, "elastic_constants_GPa": {"C11": 337, "C12": 84.2, "C13": 95.3, "C22": 378, "C23": 84.5, "C33": 356, "C44": 94.9, "C55": 101, "C66": 108, "C15": 21.2, "C25": -19.6, "C35": -24.3, "C46": -23.1}}, "structure": {"cell": {"a": 5.876, "b": 5.864, "c": 5.974, "beta": 112.9}, "sites": [["Ir", "2a", 0.2221, 0, 0.4557], ["Ir", "2a", 0.2284, 0.5012, 0.956], ["Si", "2a", 0.162, 0.8666, 0.0631], ["Si", "2a", 0.3447, 0.3718, 0.3783], ["S", "2a", 0.1656, 0.6138, 0.5585], ["S", "2a", 0.3459, 0.1054, 0.877]], "relaxed_in": "r²SCAN", "starting_structure": "a calculated one from the Alexandria database"}, "ground_state": {"method": "r²SCAN", "program": "dft", "energy_above_hull_meV_per_atom": 41, "magnetic_order": "none"}, "notes_on_the_results": {"notes": ["The longitudinal e is largest in size along (x, y, z) = (−0.41, 0.81, 0.42), at −0.22 C/m². Of that, −0.05 comes from the electrons with the atoms held, and −0.17 from the atoms' shifts, to which the vibration at 280 cm⁻¹ (62% Si, 25% S and 13% Ir, by kinetic energy) gives −0.14.", "A plate's most nearly longitudinal thickness vibration has a coupling k² of up to 0.1%, with the plate's normal along (x, y, z) = (−0.42, 0.78, 0.46). Along it, the static permittivity with the cell held is 18.5, and the stiffness against stretching is 358 GPa. A shear thickness vibration's k² is up to 0.1%, with the normal along (x, y, z) = (0.41, 0.00, 0.91). Its motion is along (x, y, z) = (0.00, 1.00, 0.00), with an e of 0.12 C/m² in size and a stiffness at zero field of 80.0 GPa. The static permittivity along that normal is 19.7.", "In a film that its substrate holds in the plane, the transverse coefficient e₃₁,f, which is the charge on its faces for a stretch in the plane, is up to 0.11 C/m² in size, with the film's normal along (x, y, z) = (−0.50, 0.82, 0.29). With that normal, e₃₁,f is +0.11 C/m² for a stretch along (x, y, z) = (0.69, 0.17, 0.71), against −0.01 for one across that. Of the +0.11, +0.06 comes from the electrons with the atoms held, and +0.05 from the atoms' shifts. The harvesting figure e₃₁,f²/ε is up to 0.07 GPa, with the normal along (x, y, z) = (−0.49, 0.82, 0.28), where the film's relative permittivity is 18.5.", "In size, the largest longitudinal d is 0.7 pC/N, along (x, y, z) = (−0.55, 0.69, 0.46). The largest voltage coefficient g of a plate with electrodes on its faces, which is d over the free crystal's permittivity, both along its normal, is 4.3 mV m/N, along (x, y, z) = (−0.55, 0.70, 0.46). The largest shear coefficient of any cut is 1.5 pC/N in size, with the field along (x, y, z) = (0.61, 0.00, 0.79), and the shear in a plane that contains the field. The hydrostatic coefficient, which is the polarisation that an equal pressure on all sides gives, is 0.5 pC/N in size. For a field along the polar axis, in whichever sense gives the larger result, the least of the three principal strain coefficients is −0.5 pC/N. That is no further from zero than its error of 0.8 pC/N, so its sign isn't settled.", "The remaining notes are on the crystal's structure and ground state.", "The crystal lies 41 meV per atom above another structure of this formula, one built by analogy with a form of IrSiTe, in space group P2_1/c.", "At its size, the gap in r²SCAN is typically 20 to 40% too narrow, by our tests, and can be under half the real one."]}, "run_times": {"this_property": ["r²SCAN DFPT Γ-point phonons, permittivity and Born charges with their ground state (12 atoms, 128 k-points, further k-points of its own for the field's response): 2.3 min on 16 vCPUs (Intel Xeon).", "r²SCAN single point with Berry-phase polarisation, 5 runs (12 atoms, 6×6×6 k-mesh): 19 to 21 s each on 4 vCPUs (AMD EPYC), summing to 98 s.", "r²SCAN single point with Berry-phase polarisation, 4 runs (12 atoms, 6×6×6 k-mesh): 9 to 20 s each on 16 vCPUs, summing to 55 s.", "Together these used 59 vCPU-minutes."]}}